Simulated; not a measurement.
{"formula": "BaZnF4", "space_group": "Cmc2_1", "property": "the electronic and static permittivities, Born charges and optical vibrations at Γ", "method": {"name": "the dielectric response, starting from the crystal as relaxed in revPBE", "program": "our DFT code", "run_in": "revPBE", "as_run": ["Our DFT code calculated the response to a field and the vibrations at Γ by perturbation theory in revPBE, for the relaxed crystal."], "by_quantity": ["birefringence: revPBE, of the electrons alone, at long wavelengths; in size", "refractive index: revPBE, of the electrons alone, at long wavelengths"], "in_general": "Perturbation theory gives the electronic permittivity and, except in most magnets, the Born charges. Where it can't take the ground state's functional, another stands in. Harmonic vibrations give the ions' part. Against measurements, r²SCAN's electronic permittivity was typically 5% off (HSE06's 2%), at worst 31% high or 66% low, and the top frequency 3%. Across 120 crystals, r²SCAN's static permittivity was typically 4% off below 20, and 21% above. Our DFT code gives the electrons' response and force constants. A repeat uses VASP. Our own scripts take slopes where runs give only forces or Berry phases, impose symmetry and sum rules, find the modes, and apply Gonze and Lee's formulas."}, "notes": ["Our DFT code calculated the response to a field and the vibrations at Γ by perturbation theory in revPBE, for the relaxed crystal."], "structure": {"cell": {"a": 4.264, "b": 15.263, "c": 6.048}, "sites": [["Ba", "4a", 0, 0.1515, 0], ["Zn", "4a", 0, 0.4156, 0.0457], ["F", "4a", 0, 0.0798, 0.5726], ["F", "4a", 0, 0.3027, 0.2367], ["F", "4a", 0, 0.3392, 0.7715], ["F", "4a", 0, 0.4686, 0.3837]], "relaxed_in": "revPBE", "starting_structure": "a measured one from the Crystallography Open Database"}, "values": {"electronic_permittivity": 2.42, "static_permittivity": 15.5, "refractive_index": 1.556, "birefringence": 0.042, "lowest_optical_vibration_at_Γ_in_cm⁻¹": 45, "highest_vibration_at_Γ_without_the_longitudinal_shift_in_cm⁻¹": 417, "highest_vibration_at_Γ_with_the_longitudinal_shift_in_cm⁻¹": 433}, "notes_on_the_results": {"notes": ["Electronic permittivity ε∞, with the ions held: 2.48 along a, 2.35 along b and 2.43 along c, with a mean of 2.42. Well below the gap and above the vibrations, the mean gives a refractive index of 1.556, and the birefringence is 0.042.", "Born charges in e, as means over directions: Ba +2.63 (principal values +2.28, +2.78 and +2.84), Zn +2.29, F1 −1.22 (principal values −1.76, −1.13 and −0.79), F2 −1.25, F3 −1.24 (principal values −1.49, −1.24 and −0.97), F4 −1.21 (principal values −1.62, −1.01 and −1.01). For a shift and a field along c they are +2.64, +2.34, −1.08, −1.21, −1.45 and −1.26.", "Static permittivity, with the ions free and the cell held: 12.8 along a, 21.3 along b and 12.4 along c, with a mean of 15.5. Of the 13.1 that the ions add to the mean, 4.44 comes from the vibration at 45 cm⁻¹ (kinetic energy 56% Ba and 35% F), 2.12 from that at 151 cm⁻¹ (66% F and 33% Zn) and 1.77 from that at 118 cm⁻¹ (48% F, 31% Ba and 21% Zn). The polar vibrations' mean frequency, weighted by what each adds and taken over inverse squares, is 68 cm⁻¹.", "Optical vibrations at Γ, without the longitudinal shift, run from 45 to 417 cm⁻¹, and number 33. The lowest one's kinetic energy is 56% Ba and 35% F, and the highest one's 96% F. With the field that a long polar wave brings, the highest frequency in any direction is 433 cm⁻¹, and that vibration's kinetic energy is 85% F and 15% Zn."]}, "run_times": {"this_calculation": ["Our DFT code, revPBE DFPT Γ-point phonons, permittivity and Born charges with their ground state (12 atoms, 48 k-points): 57 s on 16 vCPUs (AMD EPYC)."]}}